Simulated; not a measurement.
{"formula": "Sr3UO6", "space_group": "P2_1/c", "property": "relaxed structure and formation energy", "method": {"name": "r²SCAN", "program": "dft", "known_error": "On compounds of Pa to Cm in our tests, with or without rVV10, it missed over 50 measured formation enthalpies by 0.07 to 0.08 eV per atom and 147 volumes by 2.2% on average. Its competing phases and elements may have used any of our builds. Put on one zero, their energies agreed within 0.13 meV per atom in nine of ten, but about one magnetic run in fifty ended in another state."}, "notes": ["The values with spin–orbit coupling rest on a further run, with no atom moved. All the others leave it out. With Pa to Cm we haven't tested the coupling's effect on the formation energy against measurement, and it can differ much between functionals and between programs.", "The hull is built from a list of measured and predicted phases of these elements, in the same method. Most of those were relaxed by a learned potential and then loosely by DFT, which in a few left the potential's cell as it was.", "In our tests the cohesive energies of Th to Cm missed by up to 1 eV per atom.", "A label such as Sr1 counts that element's sites, in the structure's order.", "The formation energy is relative to fcc Sr (ferromagnetic in r²SCAN, unlike the real metal; the moments lower that metal by about 8 meV per Sr atom), α-U and O₂ molecules.", "A real form can lie above another if it is made at high pressure or temperature. DFT can also misrank two forms, as r²SCAN puts rutile above anatase, and hcp Co above bcc.", "Uranium has no stable isotope, so this crystal is radioactive.", "Where empty 5f levels set the gap, that in r²SCAN can be far narrower than a hybrid functional's, and we haven't tested it against measurement.", "With spin–orbit coupling a gap in r²SCAN is usually too narrow, so it needn't be nearer the real one than the gap without."], "structure": {"cell": {"a": 6.007, "b": 6.24, "c": 10.473, "beta": 124.58}, "sites": [["Sr", "2a", 0, 0, 0], ["Sr", "4e", 0.2284, 0.0508, 0.7437], ["U", "2d", 0.5, 0, 0.5], ["O", "4e", 0.1675, 0.1767, 0.4491], ["O", "4e", 0.2499, 0.7265, 0.4239], ["O", "4e", 0.3935, 0.0613, 0.275]], "relaxed_in": "r²SCAN", "before_relaxation": {"source": "a calculated one from the Materials Project", "space_group": "P2_1", "cell": {"a": 6.059, "b": 6.269, "c": 8.706, "beta": 90.12}, "sites": [["Sr", "2a", 0.2392, 0, 0.0057], ["Sr", "2a", 0.2488, 0.4511, 0.2495], ["Sr", "2a", 0.2573, 0.9021, 0.4956], ["U", "2a", 0.2542, 0.4506, 0.7497], ["O", "2a", 0.0296, 0.7778, 0.1981], ["O", "2a", 0.0896, 0.7322, 0.8173], ["O", "2a", 0.14, 0.5101, 0.5246], ["O", "2a", 0.3652, 0.3937, 0.9763], ["O", "2a", 0.4204, 0.1714, 0.6792], ["O", "2a", 0.4582, 0.1189, 0.2976]]}}, "values": {"formation_energy_eV_per_atom": -3.347, "energy_above_hull_meV_per_atom": 6, "cohesive_energy_eV_per_atom": 6.14, "band_gap_eV": 2.47, "gap_is_direct": false, "least_direct_gap_eV": 2.5, "density_g_per_cm3": 6.13, "volume_Å3_per_atom": 16.16, "magnetic_order": "none", "formation_energy_with_spin_orbit_eV_per_atom": -3.375, "band_gap_with_spin_orbit_eV": 2.17, "least_direct_gap_with_spin_orbit_eV": 2.2, "dimensions_of_bonding": 3, "is_polar": false, "nearest_neighbours_Å": {"U–O": 2.07, "Sr–O": 2.44}, "neighbours": {"Sr1": "6 O (2 at 2.44, 2 at 2.50 and 2 at 2.51 Å) [SrO₆ octahedron, angles 84 to 96°]", "Sr2": "8 O at 2.49 to 3.28 Å [1 more O at 3.70 Å]", "U": "6 O (2 at 2.07, 2 at 2.10 and 2 at 2.11 Å) [UO₆ octahedron]", "O1": "1 U at 2.07 Å and 4 Sr (2 at 2.44 to 2.51 and 2 at 2.92 to 3.00 Å)", "O2": "1 U at 2.11 Å and 4 Sr (3 at 2.50 to 2.75 and 1 at 3.28 Å)", "O3": "1 U at 2.10 Å and 3 Sr (1 at 2.49, 1 at 2.51 and 1 at 2.57 Å)"}, "shortest_distances_of_other_pairs_Å": {"Sr–Sr": 3.5, "Sr–U": 3.57}, "lowest_mixture_of_other_formulas": [{"formula": "Sr2UO5", "space_group": "P2_1/c", "share_of_atoms": 0.8, "formation_energy_eV_per_atom": -3.401, "structure_is_from": "the Materials Project"}, {"formula": "SrO", "space_group": "Fm-3m", "share_of_atoms": 0.2, "formation_energy_eV_per_atom": -2.976, "structure_is_from": "the Materials Project"}], "energy_above_that_mixture_meV_per_atom": -31}, "measured": ["Measured at an unlisted temperature: a = 6.013 Å, b = 6.214 Å, c = 10.484 Å and β = 124.75° (IJdo, Acta Crystallographica C, 1993; COD 2001752). The relaxed volume is 0.4% larger. In the measured cell, the relaxed fractional coordinates put every atom within 0.05 Å of its measured place.", "Measured on Sr3UO6 (P21): formation enthalpy -3263.4 kJ/mol (298.15 K, weighted average of two sets of experiments, solution calorimetry).", "Measured on Sr3UO6 (P21): formation enthalpy -760.2 kcal/mol (298 K, solution calorimetry).", "Measured: volume 16.09 Å³/atom (diffraction)."], "notes_on_the_results": {"notes": ["DFT reaches this structure both by itself and after a learned potential has taken the relaxation's first steps. No distortion of lower symmetry was looked for, except any that an order of spins or orbitals brings, so the crystal may be unstable against one.", "The crystal's relaxation began in space group P2_1 with 20 atoms in the primitive cell, and ended within 0.03 Å of the higher symmetry of space group P2_1/c.", "Through its 6 O, Sr1 shares faces with 2 Sr, edges with 4 Sr, and corners with 2 Sr (Sr–O–Sr 109°) and 6 U. Through its 8 O, Sr2 shares faces with 1 Sr and 1 U, edges with 6 Sr and 2 U, and corners with 7 Sr and 1 U. Through its 6 O, U shares faces with 2 Sr, edges with 4 Sr, and corners with 8 Sr.", "The crystal lies 6 meV per atom above another structure of this formula, one built by analogy with a form of Ca₃UO₆, in space group R-3. That structure has a formation energy of −3.353 eV per atom and 17.5 Å³ per atom, and is listed with 20 atoms in its primitive cell. On its own mesh of k-points, that structure's gap is 2.6 eV in r²SCAN.", "The relaxed crystal is itself among the listed phases, one from the Materials Project, and the Materials Project or the COD lists a sample in its space group.", "No moments survive from a start with parallel spins.", "The band gap is indirect, from Γ to the zone-boundary point k = (0.5, 0, 0). The least direct gap lies at Γ. Here k is in the reciprocal axes of the conventional cell."]}, "run_times": {"relaxation_and_ground_state": ["The learned potential PET-OMat, first guess at the structure, which DFT may not use (20 atoms): 10 s on 4 vCPUs (AMD EPYC).", "r²SCAN single point, 3 runs (20 atoms): from 14 s (24 k-points) to 39 s (36 k-points, spin-polarised) on 4 vCPUs (AMD EPYC), summing to 92 s.", "r²SCAN relaxation, 3 runs (20 atoms): from 22 s (120 k-points, 2 steps) to 68 s (36 k-points, 9 steps) on 16 vCPUs (AMD EPYC), summing to 2.2 min.", "r²SCAN single point with band energies (20 atoms, 36 k-points, bands at 92 k-points): 14 s on 16 vCPUs (AMD EPYC).", "r²SCAN single point with band energies (20 atoms, 36 k-points, bands at 21 k-points): 22 s on 4 vCPUs (AMD EPYC).", "r²SCAN+SOC single point with band energies, 2 runs (20 atoms, 24 k-points): 17 s (with a search for the band edges over many further k-points) and 20 s (bands at 13 k-points) on 16 vCPUs (AMD EPYC).", "Together these used 57 vCPU-minutes."]}}